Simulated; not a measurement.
{"step": "MoH(Cp)* → Mo(Cp)* + H*", "abbreviations": {"Cp": "cyclopentadienyl, C5H5"}, "face": "tetragonal MoSi₂(110)", "about": "Part of a network of reactions for the thermal atomic layer deposition of MoSi2 on itself. The slab was cut from the crystal at rev-vdW-DF2's lattice (a = 3.215, c = 7.867 Å), and is 6.8 Å thick, with its lowest 50% of atoms held and Mo and Si outermost. In rev-vdW-DF2 its surface energy is 8% above that of the lowest face that was tried, (112), at chemical potentials midway between those of the film's equilibria with its two neighbouring solids. In rev-vdW-DF2's tests of this slab with Cl, CO and an adatom, a finer k-mesh than the energies' moved an energy of adsorption by up to 0.005 eV (0.2%), a wider cell (where the site was the same) by 0.007 eV (0.3%), and more held layers by 0.04 eV (2.1%), where the percentages are of those energies' mean size. The film is taken to be this form of the crystal, though it may grow in another, or be amorphous.", "method": "Plane-wave PAW DFT in our DFT code. rev-vdW-DF2 made the structures and vibrations, from starts that learned potentials proposed, and r²SCAN+rVV10, optB88-vdW and RPBE are single points on those structures. optB88-vdW is close kin to rev-vdW-DF2, so their agreement shows little, and RPBE has no dispersion, so it binds large fragments too weakly. A star marks what is adsorbed. Each fragment is alone in its cell on a clean face, where a film that grows is crowded and rough. Energies are electronic, with no zero-point energy unless they say so. The slab is Mo28Si56, with its lowest 42 atoms held, in a cell of 1.25 nm² by 25 Å, with a dipole correction. Its k-mesh is 2×2 shifted for structures and 3×3 for energies, which are extrapolated from a Gaussian smearing of 0.2 eV. Each energy had a search for lower electronic states. rev-vdW-DF2's also tested for a magnet, and the other methods have spin only where it found one. Wavenumbers are with the slab held still, so by the reduced mass the stretch of a bond to one of its atoms is too low, by up to about half where that atom is much the lighter. Reactants and products are each at their lowest found, and apart, from runs that aren't among those timed here. Atoms count as bonded within 1.22 times the sum of their covalent radii plus 0.1 Å, and hollows of different stacking aren't told apart.", "search": "The learned potential PET-MAD began 18 scans and 40 guesses with the bonds half made, and refined the lowest, which it also tried at 24 other places. Another learned potential climbed from 32 copies of the lowest tops. DFT tried 4 of the lowest paths, and a lower one may exist. Moves between sites and conformers are taken to be faster than the step. One calculator jumped between all these structures, which is the likely cause of any warning on its trajectory's energy.", "known_errors": ["Against 15 barriers of small molecules on Ru, Rh, Ir and NiAl, derived from measurements (three are those of functionals that match molecular beams, one of them RPBE), the mean absolute error was 0.41 eV (46% of the mean size) in rev-vdW-DF2, 0.50 (55%) in r²SCAN+rVV10, 0.35 (39%) in optB88-vdW and 0.16 (18%) in RPBE. On average rev-vdW-DF2 put the 7 from the gas 0.56 eV (77%) too low, the 5 splittings on the surface 0.29 eV (31%) too low and the 3 recombinations 0.28 eV (22%) too high. In rev-vdW-DF2, 29 differences between them of over 0.2 eV (0.87 on average) were 58% off, and 86% had the right sign. So rev-vdW-DF2 missed our pass mark (0.2 eV and 25%, with differences under 50% off and 85% right in sign). RPBE met it. Trends between faces are barely tested. No measured case had a halogen, a precursor or a large ligand, or was on Mo or a silicide.", "In all 26 whole reactions that were checked against tabulated enthalpies (of metal halides, carbonyls and RuO₄), all four methods put the way from the gaseous precursor to the film too far uphill, by a mean 1.6 to 1.9 eV a molecule (47% to 57% of the mean size). Their spread doesn't show this error, and how it's shared among the steps is unknown.", "A random 162 steps were searched again on PET-MAD alone, about three times as hard and from another seed. In rev-vdW-DF2 its top was over 0.1 eV lower (about 14% of a typical barrier) in 24, and that much higher in 11. Only 10 of the lower ones were converged saddles that lead to the products, and those were at most 0.5 eV lower.", "As a test of the program alone, VASP made r²SCAN+rVV10 single points on the same structures for 1099 steps of smaller fragments without spin. Its barriers differed from our DFT code's by a mean 0.004 eV (0.6% of their mean size), and by at most 0.03."], "outcome": "The top is a saddle that was converged on DFT's forces, with a negative curvature along its mode. DFT relaxations from its two sides gave the structures before and after it. Those could stop at 0.05 eV/Å, so either may be a shelf and no true minimum.", "top_above_the_reactants_eV": {"rev-vdW-DF2": 0.76, "r²SCAN+rVV10": 0.85, "optB88-vdW": 0.71, "RPBE": 0.62, "range": "0.23 eV, 31% of their mean size (0.14 eV without RPBE)"}, "reaction_energy_eV": {"rev-vdW-DF2": 0.81, "r²SCAN+rVV10": 0.91, "optB88-vdW": 0.74, "RPBE": 0.62, "range": "0.29 eV, 38% of their mean size (0.17 eV without RPBE)", "signs": "agree"}, "rates": {"about": "By transition-state theory, at kT/h over the highest in free energy of the top and the two sides, with no tunnelling, diffusion or count of equivalent paths. Where two fragments meet, a constant is per site, and is to be multiplied by both coverages. The adsorbate's atoms vibrate harmonically on a rigid slab, with imaginary modes and those under 50 cm⁻¹ raised to that, which understates the entropy of what is loosely bound.", "°C": [200, 300, 400], "forward": {"rev-vdW-DF2_zero_point_change_to_the_top_eV": -0.05, "rev-vdW-DF2_prefactor_over_the_top_at_300_°C_per_s": "6.4e+13", "log10_rate_constant_per_s": {"rev-vdW-DF2": [5.9, 7.5, 8.6], "r²SCAN+rVV10": [4.9, 6.6, 7.9], "optB88-vdW": [6.6, 8.0, 8.9], "RPBE": [7.6, 8.8, 9.6], "range": [2.7, 2.2, 1.7], "range_without_RPBE": [1.7, 1.4, 1.0]}}, "backward": {"rev-vdW-DF2_zero_point_change_to_the_top_eV": -0.01, "rev-vdW-DF2_prefactor_over_the_top_at_300_°C_per_s": "3.6e+12", "log10_rate_constant_per_s": {"rev-vdW-DF2": [13.0, 13.1, 13.1], "r²SCAN+rVV10": [13.0, 13.1, 13.1], "optB88-vdW": [13.0, 13.0, 12.9], "RPBE": [12.7, 12.7, 12.7], "range": [0.3, 0.4, 0.4], "range_without_RPBE": [0.0, 0.1, 0.2]}}}, "in_rev-vdW-DF2": {"apart": {"MoH(Cp)*": "Mo to 2 Mo and 2 Si; C to 1 Mo; H to 1 Mo (×2)", "Mo(Cp)*": "Mo to 1 Mo and 3 Si", "H*": "H to 1 Mo"}, "along_the_path": {"before": {"eV_against_the_top_on_the_structures_mesh": -0.21, "parting_Mo1–H12_Å": 1.9, "bonded": "Mo to 2 Mo and 3 Si; H to 1 Mo"}, "top": {"eV_against_the_top_on_the_structures_mesh": 0.0, "parting_Mo1–H12_Å": 2.71, "bonded": "Mo to 2 Mo and 3 Si; H to 1 Mo"}, "after": {"eV_against_the_top_on_the_structures_mesh": -0.04, "parting_Mo1–H12_Å": 3.42, "bonded": "Mo to 1 Mo and 3 Si; H to 1 Mo"}}, "at_the_top": {"bonds_to_the_slab_Å": {"Mo1–Si(s)": [2.36, 2.59, 2.96], "Mo1–Mo(s)": [2.56, 3.38], "H12–Mo(s)": [1.78]}, "own_bonds_Å": {"Mo1–C2": 2.37, "Mo1–C4": 2.32, "C2–C4": 1.43, "Mo1–C6": 2.31, "C4–C6": 1.44, "Mo1–C8": 2.32, "C6–C8": 1.43, "Mo1–C10": 2.37, "C2–C10": 1.42, "C8–C10": 1.43}, "bader_charge_e": -0.1, "bader_charges_e": {"Mo1": 0.58, "C2": -0.11, "C4": -0.14, "C6": -0.14, "C8": -0.14, "C10": -0.13}, "work_function_eV": {"clean": 4.45, "with_it": 4.11}, "d_band_centre_of_the_bonded_atoms_when_clean_eV": -0.11, "largest_move_of_a_slab_atom_Å": 0.42, "wavenumbers_cm-1": "304i 43 46 68 141 157 180 324 335 352 360 575 580 772 779 799 808 817 861 871 983 992 1039 1047 1097 1240 1329 1344 1399 1407 1588 3128 3133 3144 3155 3160", "structure_Å": "Mo1 0.00 0.00 1.75; C2 0.91 -0.49 3.88; H3 1.97 -0.35 4.07; C4 0.31 -1.67 3.33; H5 0.83 -2.60 3.12; C6 -1.10 -1.43 3.19; H7 -1.84 -2.17 2.91; C8 -1.35 -0.09 3.63; H9 -2.31 0.40 3.64; C10 -0.11 0.48 4.06; H11 0.03 1.50 4.42; H12 2.68 0.40 1.74; Si(s) 0.44 1.10 -0.29; Si(s) 1.22 -1.69 0.21; Si(s) -2.13 1.33 0.17; Mo(s) 2.85 0.41 -0.04; Mo(s) -1.40 -1.17 -0.05"}}, "notes": ["In rev-vdW-DF2, r²SCAN+rVV10, optB88-vdW the top lies below the reactants or the products, so the barrier is only the rise to the higher of those."], "run_times": ["a search for a fragment's poses with the learned potential PET-MAD (96 atoms): 733 s on 16 vCPUs (Intel Xeon).", "a search for a step's saddles with the learned potential PET-MAD (96 atoms): 2,307 s on 16 vCPUs (AMD EPYC).", "rev-vdW-DF2 search for a saddle and its ends in our DFT code, with the learned potential PET-MAD choosing the steps, 2 runs (96 atoms): 818 to 2,404 s each on 16 vCPUs (AMD EPYC, Intel Xeon).", "rev-vdW-DF2 relaxation of a slab in our DFT code (84 atoms): 23 s on 16 vCPUs (AMD EPYC).", "rev-vdW-DF2 single point on a slab in our DFT code, with a search for lower electronic states, 3 runs (84 to 96 atoms): 23 to 313 s each on 16 vCPUs (AMD EPYC).", "r²SCAN+rVV10 single point on a slab in our DFT code, with a search for lower electronic states, 2 runs (84 to 96 atoms): 89 to 254 s each on 16 vCPUs (AMD EPYC, Intel Xeon).", "optB88-vdW single point on a slab in our DFT code, with a search for lower electronic states, 2 runs (84 to 96 atoms): 34 to 119 s each on 16 vCPUs (AMD EPYC, Intel Xeon).", "RPBE single point on a slab in our DFT code, with a search for lower electronic states, 2 runs (84 to 96 atoms): 37 to 39 s each on 16 vCPUs (AMD EPYC).", "searches for saddles and their ends with a learned potential, and not DFT (96 atoms): 18 s on one shared H100.", "rev-vdW-DF2 force constants of an adsorbate by finite differences in our DFT code, 2 runs (96 atoms): 433 to 448 s each on 16 vCPUs (AMD EPYC, Intel Xeon)."]}